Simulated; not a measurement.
{"formula": "PN4H8Cl", "space_group": "Pbcn", "property": "orbital make-up of the electronic states", "method": {"name": "r²SCAN+rVV10, with Löwdin's projections of the states", "program": "our DFT code", "known_error": "In our tests on 61 crystals, our DFT code and VASP agreed within 0.05 eV on a centre and 1 point on a share nine times in ten, but another choice of orbitals often changes a share by 10 to 60% of itself, and typically moves a centre by 0.1 eV, or by 0.3 for an early metal's d and 0.7 for a metal's p."}, "notes": ["Our DFT code projects the states on free atoms' orbitals, made orthogonal by Löwdin's method, and our own script averages over energy, so counts and shares are approximate.", "A shell's centre is the mean energy of the middle 80% of its filled states, over all its element's atoms, and its marks are the means around their 10% and 90% points. Its count includes its share of the bonds, so a formally empty shell has one too.", "What a shell has below the lowest energy that is counted, as in the 2s bands of N, O and F, is left out, so its count can be short.", "Energies are from the valence-band top, and states are counted down to −12 eV. A shell may have gaps between its marks, so its centre is a mean and needn't be a level. Weight in a distant band can pull a mark far out, and the centre too.", "The shares of the highest filled and the lowest empty state are means over any states that are degenerate with them. Those within 0.3 eV can differ, since a flatter band nearby can outweigh that state.", "The remaining notes are on the crystal's structure and ground state.", "In a crystal of molecules, the gap in r²SCAN+rVV10 was typically 35 to 45% narrower than by G₀W₀ in our tests."], "caution": "Some of these results are doubtful; see the notes after them.", "structure": {"cell": {"a": 4.404, "b": 16.192, "c": 7.668}, "sites": [["P", "4c", 0, 0.128, 0.25], ["N", "8d", 0.1572, 0.1916, 0.1124], ["N", "8d", 0.1763, 0.0652, 0.3785], ["H", "8d", 0.2273, 0.2479, 0.1529], ["H", "8d", 0.2623, 0.1693, 0.0042], ["H", "8d", 0.2525, 0.0098, 0.3349], ["H", "8d", 0.2595, 0.084, 0.4955], ["Cl", "4c", 0, 0.3851, 0.25]], "relaxed_in": "r²SCAN+rVV10", "starting_structure": "a measured one from the Crystallography Open Database"}, "values": {"filled_shells": {"P 3p": {"electrons_per_atom": 1.5, "centre_eV": -5.93, "lower_mark_eV": -7.6, "upper_mark_eV": -2.7}, "N 2p": {"electrons_per_atom": 4.4, "centre_eV": -4.18, "lower_mark_eV": -8.1, "upper_mark_eV": -0.4}, "H 1s": {"electrons_per_atom": 0.5, "centre_eV": -6.49, "lower_mark_eV": -8.7, "upper_mark_eV": -4.9}, "Cl 3p": {"electrons_per_atom": 5.7, "centre_eV": -0.8, "lower_mark_eV": -1.3, "upper_mark_eV": -0.5}}, "shares_within_0.3_eV_of_the_valence_band_top_percent": {"N 2p": 90, "Cl 3p": 7, "P 3p": 1, "the rest": 2}, "shares_within_0.3_eV_of_the_conduction_band_bottom_percent": {"H 1s": 53, "N 2p": 2, "Cl 3p": 1, "the rest": 45}, "shares_of_the_highest_filled_state_percent": {"N 2p": 85, "Cl 3p": 12, "P 3p": 1, "the rest": 2}, "shares_of_the_lowest_empty_state_percent": {"H 1s": 54, "N 2p": 1, "the rest": 45}}, "ground_state": {"method": "r²SCAN+rVV10", "program": "our DFT code", "energy_above_hull_meV_per_atom": 17, "magnetic_order": "none"}, "notes_on_the_results": {"notes": ["The rest of the states lies in shells that aren't named, such as most elements' outer s, or in no orbital, as between the atoms. At the conduction-band bottom it is so large that the named shells are a poor description.", "The remaining notes are on the crystal's structure and ground state.", "Its volume ends 5% smaller and its cell's a ends 6% shorter than in the measured structure from which it began. The calculation leaves out thermal and zero-point expansion."]}, "run_times": {"this_property": ["Our DFT code, r²SCAN+rVV10 single point with density of states (56 atoms, 72 k-points, 416-point k-mesh for the density of states): 65 s on 16 vCPUs (AMD EPYC)."]}}